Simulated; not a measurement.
{"formula": "Y3PtIn3Ge2", "space_group": "P-62m", "property": "optical response and colour of a metal", "method": {"name": "r²SCAN", "program": "dft", "known_error": "In our tests on 21 metals, its reflectance near 633 nm missed the measured one by 4 percentage points in the median, but by 19 to 28 in copper, TiN and AuAl₂, and in an earlier test by 38 in VN."}, "notes": ["The spectrum is that of independent particles, without local fields or spin–orbit coupling. The free electrons' damping isn't calculated, but taken as 0.1 eV. The transitions between bands are smeared by 0.1 eV, and their lifetimes, which would smooth peaks and dips, are left out.", "A reflectance is a flat surface's at normal incidence, and the colour is that of its mirror reflection in daylight. They and ε are means over polarisations. The film is free-standing and has that mean ε, and the sunlight is AM1.5G. The sphere is far smaller than the wavelength, and a value for a range is a mean over photon energy.", "The lowest plasmon is taken as the first energy at which ε₁ rises through zero with an ε₂ under 2, or under 5 if that zero is sharp. The strongest peak of energy loss can lie far higher. Over 8 eV ε₁ often grazes zero, so the plasmon can be many eV wide, and another zero could have counted. Its energy hasn't been tested against measurement."], "values": {"unscreened_plasma_energy_of_free_electrons_eV": 3.37, "least_unscreened_plasma_energy_over_polarisations_eV": 3.04, "polarisation_of_plasmon_and_onset": "across c", "lowest_plasmon_eV": 13.76, "interband_onset_eV": null, "reflectance_percent": {"450 nm": 55, "550 nm": 52, "633 nm": 50, "650 nm": 50}, "permittivity_at_633_nm": {"ε1": 9.3, "ε2": 21}, "interband_ε2": {"0.5 eV": 27, "0.75 eV": 12, "1 eV": 14, "1.25 eV": 20, "1.5 eV": 22, "2 eV": 21, "3 eV": 19, "5 eV": 7.2}, "colour_CIELAB": {"L*": 77, "a*": 0, "b*": -3, "C*": 3}, "sunlight_absorbed_by_an_opaque_piece_percent": 48, "daylight_through_a_10_nm_film_percent": 19, "width_of_hyperbolic_range_eV": 0.0, "absorption_of_a_small_sphere_in_water_um2_per_um3": {"400 to 700 nm": 11, "700 to 1350 nm": 4.2}, "mean_interband_ε2_from_800_to_2500_nm": 17}, "structure": {"cell": {"a": 7.319, "c": 4.313}, "sites": [["Y", "3f", 0.4072, 0, 0], ["Pt", "1a", 0, 0, 0], ["In", "3g", 0.7555, 0, 0.5], ["Ge", "2d", "1/3", "2/3", 0.5]], "relaxed_in": "r²SCAN", "starting_structure": "a calculated one from the Alexandria database"}, "ground_state": {"method": "r²SCAN", "program": "dft", "energy_above_hull_meV_per_atom": 12, "magnetic_order": "none"}, "notes_on_the_results": {"notes": ["The free electrons' plasma energy is 3.37 eV (3.5 across c and 3.0 along c). The plasmon is given for light polarised across c, where the crystal conducts best. That polarisation's ε₁ first rises through zero at 0.83 eV, but with an ε₂ of 16 that is too damped to count as a plasmon. The lowest zero that is sharp, or has little loss, is the plasmon at 13.76 eV.", "Up to 8 eV, the mean ε₂ of the transitions between bands has a local peak of 25 at 2.5 eV. For light polarised across c, the ε₂ of the transitions between bands is already over 1 at 0.3 eV, the lowest energy that is looked at, so no onset is given. A clear window, in which it stays under 1 just above the plasmon, is looked for only where the plasmon lies under 5 eV.", "At 633 nm, depending on the polarisation, it reflects 51% across c and 49% along c, a contrast of 2 points.", "The absorption of a small sphere of it in water has no strong, clear peak between 0.5 and 5 eV, but rises to 72 μm² per μm³ by 5 eV. The sphere's plasmon needs ε₁ near −3.5 and a small ε₂.", "From 2.58 eV to 3.61 eV, ε₁ is negative for one polarisation and positive for another, and that is the widest of several such stretches. But to count as hyperbolic it has to be larger in size than ε₂ in both, and no such range is 0.05 eV wide. Within that stretch it comes nearest at 3.16 eV, where ε is −5.6 + 17i across c and 4.5 + 12i along c."]}, "run_times": {"this_property": ["r²SCAN single point with independent-particle optics (9 atoms, 360 k-points, 138 bands, k·p interpolation between the k-points): 62 s on 4 vCPUs (AMD EPYC)."]}}